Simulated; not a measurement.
{"formula": "La8Al2Si", "space_group": "C2/m", "property": "electric field gradients and quadrupole couplings", "method": {"name": "r²SCAN", "program": "dft", "known_error": "In our tests on 74 crystals, 83 quadrupole couplings of various elements lay typically 10% from the measured ones, and within 25% four times in five, though small ones can be far off."}, "notes": ["The gradients are for atoms at rest. Vzz is the tensor's principal value of largest size. A coupling is the size of eQVzz/h, for the isotope's tabulated quadrupole moment Q (Stone, IAEA, INDC(NDS)-0833, 2021). A site's number counts its element's sites in the structure's order."], "caution": "Some of these results are doubtful; see the notes after them.", "values": {"sites": {"La1": {"Vzz_1e21_V_per_m2": -5.69, "asymmetry": 0.31, "isotope": "139La", "quadrupole_coupling_size_MHz": 28.3, "highest_NQR_line_MHz": 6.01}, "La2": {"Vzz_1e21_V_per_m2": -14.5, "asymmetry": 0.83, "isotope": "139La", "quadrupole_coupling_size_MHz": 72.0, "highest_NQR_line_MHz": 14.3}, "La3": {"Vzz_1e21_V_per_m2": -4.69, "asymmetry": 0.51, "isotope": "139La", "quadrupole_coupling_size_MHz": 23.4, "highest_NQR_line_MHz": 4.87}, "La4": {"Vzz_1e21_V_per_m2": -10.1, "asymmetry": 0.87, "isotope": "139La", "quadrupole_coupling_size_MHz": 50.4, "highest_NQR_line_MHz": 9.92}, "Al": {"Vzz_1e21_V_per_m2": -1.29, "asymmetry": 0.28, "Vzz_axis": "along b", "isotope": "27Al", "quadrupole_coupling_size_MHz": 4.57, "highest_NQR_line_MHz": 1.35}, "Si": {"Vzz_1e21_V_per_m2": 1.26, "asymmetry": 0.2}}}, "structure": {"cell": {"a": 19.116, "b": 5.371, "c": 6.963, "beta": 107.45}, "sites": [["La", "4i", 0.0887, 0, 0.454], ["La", "4i", 0.1545, 0, 0.9695], ["La", "4i", 0.2831, 0, 0.7161], ["La", "4i", 0.5012, 0, 0.233], ["Al", "4i", 0.3293, 0, 0.2836], ["Si", "2a", 0, 0, 0]], "relaxed_in": "r²SCAN", "starting_structure": "a calculated one from the Alexandria database"}, "ground_state": {"method": "r²SCAN", "program": "dft", "energy_above_hull_meV_per_atom": 47, "magnetic_order": "none"}, "notes_on_the_results": {"notes": ["By Löwdin's projections, Al's p orbital along the axis of Vzz holds 0.79 electrons, and the two across it 0.77 each on average. These counts move charge from anions to cations, so they compare only between sites with like neighbours, and to about 0.03 electron. In our tests an imbalance of under 0.2 electron followed the gradient poorly.", "At La1, La2, La3, La4 and Si, a coarser mesh of k-points may change the gradient by up to a quarter, or by 0.04 × 10²¹ V/m² where it is small.", "Where the asymmetry is near 1, Vzz's sign and axis say little."]}, "run_times": {"this_property": ["r²SCAN single point with electric field gradients, 2 runs (11 atoms): 11 s (280 k-points) and 24 s (576 k-points) on 16 vCPUs (AMD EPYC).", "r²SCAN single point (11 atoms, 280 k-points): 20 s on 16 vCPUs (AMD EPYC).", "Together these used 15 vCPU-minutes."]}}